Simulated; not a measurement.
{"formula": "CuGaAl", "space_group": "F-43m", "property": "optical response and colour of a metal", "method": {"name": "r²SCAN", "program": "dft", "known_error": "In our tests on 21 metals, its reflectance near 633 nm missed the measured one by 4 percentage points in the median, but by 19 to 28 in copper, TiN and AuAl₂, and in an earlier test by 38 in VN."}, "notes": ["The spectrum is that of independent particles, without local fields or spin–orbit coupling. The free electrons' damping isn't calculated, but taken as 0.1 eV. The transitions between bands are smeared by 0.1 eV, and their lifetimes, which would smooth peaks and dips, are left out.", "A reflectance is a flat surface's at normal incidence, and the colour is that of its mirror reflection in daylight. They and ε are means over polarisations. The film is free-standing and has that mean ε, and the sunlight is AM1.5G. The sphere is far smaller than the wavelength, and a value for a range is a mean over photon energy. The dip is the lowest clear local minimum from 390 to 750 nm, and its place is only rough.", "r²SCAN puts the filled d bands of Cu too high, so any transitions from them begin too low, in a true metal by some tenths of an eV.", "The lowest plasmon is taken as the first energy at which ε₁ rises through zero with an ε₂ under 2, or under 5 if that zero is sharp. The strongest peak of energy loss can lie far higher. Over 8 eV ε₁ often grazes zero, so the plasmon can be many eV wide, and another zero could have counted. Its energy hasn't been tested against measurement."], "structure": {"cell": {"a": 5.718}, "sites": [["Cu", "4a", 0, 0, 0], ["Ga", "4c", 0.25, 0.25, 0.25], ["Al", "4d", 0.75, 0.75, 0.75]], "relaxed_in": "r²SCAN", "starting_structure": "a calculated one from the Alexandria database"}, "values": {"unscreened_plasma_energy_of_free_electrons_eV": 8.41, "lowest_plasmon_eV": 15.08, "interband_onset_eV": null, "reflectance_percent": {"450 nm": 68, "550 nm": 41, "633 nm": 41, "650 nm": 44}, "permittivity_at_633_nm": {"ε1": -0.11, "ε2": 9.0}, "dip_in_reflectance": {"wavelength_nm": 590, "reflectance_percent": 37}, "interband_ε2": {"0.5 eV": 46, "0.75 eV": 14, "1 eV": 5.0, "1.25 eV": 3.7, "1.5 eV": 5.4, "2 eV": 8.4, "3 eV": 24, "5 eV": 5.9}, "plasmonic_quality_−ε1/ε2_at_633_nm": 0.01, "colour_CIELAB": {"L*": 72, "a*": 5, "b*": -24, "C*": 24}, "sunlight_absorbed_by_an_opaque_piece_percent": 28, "daylight_through_a_10_nm_film_percent": 32, "absorption_of_a_small_sphere_in_water_um2_per_um3": {"400 to 700 nm": 11, "700 to 1350 nm": 4.9}, "mean_interband_ε2_from_800_to_2500_nm": 11}, "ground_state": {"method": "r²SCAN", "program": "dft", "energy_above_hull_meV_per_atom": 0, "magnetic_order": "none"}, "notes_on_the_results": {"notes": ["The mean ε₁ first rises through zero at 1.96 eV, but with an ε₂ of 9.0 that is too damped to count as a plasmon. The lowest zero that is sharp, or has little loss, is the plasmon at 15.08 eV.", "Up to 8 eV, the mean ε₂ of the transitions between bands has a local peak of 42 at 2.7 eV. It is already over 1 at 0.3 eV, the lowest energy that is looked at, so no onset is given. A clear window, in which it stays under 1 just above the plasmon, is looked for only where the plasmon lies under 5 eV.", "Between 0.5 and 5 eV, a small sphere of it in water absorbs with its most prominent peak at 1.85 eV, where its cross-section for each volume is 24 μm² per μm³ and ε is −3.5 + 8.4i. By 5 eV that cross-section has risen further, to 77. The sphere's plasmon needs ε₁ near −3.5 and a small ε₂."]}, "run_times": {"this_property": ["r²SCAN single point with independent-particle optics (3 atoms, 11×11×11 k-mesh, 15 empty bands): 19 s on 4 vCPUs (AMD EPYC)."]}}